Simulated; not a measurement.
{"formula": "K2ZnGeO4", "space_group": "Pca2_1", "property": "refractive index and optical absorption", "method": {"name": "r²SCAN by independent particles, moved to HSE06's gap, without excitons, local fields, phonons or spin–orbit coupling", "program": "dft", "known_error": "In our tests on 54 crystals with direct gaps over 1.2 eV, it missed the refractive index measured below the gap by 3% on average, while Abbe numbers were about a quarter too high, and absorption near the edge was often only half the measured."}, "notes": ["The remaining notes are on the crystal's structure and ground state.", "The gap in r²SCAN is typically 20 to 30% too narrow, by our tests."], "values": {"refractive_index_at_long_wavelengths": 1.68, "electronic_permittivity": 2.83, "refractive_index_at_589_nm": 1.7, "refractive_index_at_589_nm_by_polarisation": {"along a": 1.7, "along b": 1.7, "along c": 1.71}, "birefringence_at_long_wavelengths": 0.005, "birefringence_at_589_nm": 0.005, "abbe_number": 43, "onset_of_direct_absorption_at_1_per_μm_eV": 4.94, "onset_above_band_gap_eV": 0.12, "onset_of_direct_absorption_at_10_per_μm_eV": 5.53, "direct_absorption_at_589_nm_per_μm": 0, "efficiency_of_an_ideal_solar_cell_0.5_μm_thick_by_direct_absorption_percent": 0.0}, "structure": {"cell": {"a": 11.063, "b": 5.513, "c": 15.9}, "sites": [["K", "4a", 0.0171, 0.0078, 0], ["K", "4a", 0.0191, 0.5052, 0.3776], ["K", "4a", 0.2321, 0.0542, 0.6238], ["K", "4a", 0.2356, 0.5541, 0.7573], ["Zn", "4a", 0.0092, 0.0111, 0.2504], ["Zn", "4a", 0.2391, 0.5379, 0.5038], ["Ge", "4a", 0.009, 0.5132, 0.1283], ["Ge", "4a", 0.235, 0.0351, 0.8741], ["O", "4a", 0.0151, 0.7972, 0.6482], ["O", "4a", 0.0272, 0.3253, 0.7207], ["O", "4a", 0.084, 0.4025, 0.5431], ["O", "4a", 0.0988, 0.8957, 0.8424], ["O", "4a", 0.1604, 0.584, 0.1028], ["O", "4a", 0.1751, 0.0842, 0.2846], ["O", "4a", 0.195, 0.8434, 0.448], ["O", "4a", 0.1965, 0.3152, 0.92]], "relaxed_in": "r²SCAN", "starting_structure": "a calculated one from the Materials Project"}, "ground_state": {"method": "r²SCAN", "program": "dft", "energy_above_hull_meV_per_atom": 0, "magnetic_order": "none"}, "notes_on_the_results": {"notes": ["Every transition is moved up by 1.19 eV, which makes the least direct gap 4.86 eV, as in HSE06. The band gap in HSE06 is 4.82 eV, and without phonons nothing is absorbed between the two.", "The transition across r²SCAN's least direct gap, at Γ, is weak: its Kane energy 2|p|²/m is 0.47 eV, as a mean over polarisations (0.13 along a, 0.90 along b and 0.37 along c). That is summed over the 4 transitions within about 0.03 eV of the lowest. The first transition at that point whose mean Kane energy is 1 eV or more lies 0.08 eV higher.", "The polarisations' onsets lie close together: their spread, from where one reaches 1 per μm to where all do, is 0.05 eV.", "Up to 12 eV, the mean ε₂, smoothed by 0.1 eV, has peaks of 1.6 at 7.3 eV and 2.6 at 9.9 eV.", "The onsets share the error of HSE06's gap. In our tests on crystals other than halides to which it gave 4 to 6 eV, HSE06 missed 14 measured band gaps by 0.4 eV on average, nearly always too narrow, and 28 edges of absorption by as much, either way."]}, "run_times": {"this_property": ["HSE06 single point with band energies (64 atoms, 6 k-points, bands at 6 k-points): 93 s on 32 vCPUs (AMD EPYC).", "r²SCAN single point with independent-particle optics (64 atoms, 16 k-points, 8-point k-mesh for the optics, 473 bands, k·p interpolation between the k-points): 2.1 min on 16 vCPUs (Intel Xeon).", "r²SCAN single point with independent-particle optics (64 atoms, 16 k-points, 1 k-point for the optics, 113 empty bands): 47 s on 16 vCPUs (AMD EPYC).", "Together these used 97 vCPU-minutes."]}}